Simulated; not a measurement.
{"formula": "NdGa2", "space_group": "P6/mmm", "property": "relaxed structure and formation energy", "method": {"name": "r²SCAN", "program": "our DFT code", "known_error": "On compounds of trivalent lanthanides with 4f in the core in our tests, it missed measured volumes by 1.5% and five formation enthalpies by 0.1 eV per atom on average. Its competing phases and elements may have used one too. Put on one zero, their energies agreed within 0.13 meV per atom in nine of ten, but about one magnetic run in fifty ended in another state."}, "notes": ["A learned potential took the relaxation's first steps, and DFT finished it. No distortion of lower symmetry was looked for, except any that an order of spins or orbitals brings, so the crystal may be unstable against one.", "The hull is built from a list of measured and predicted phases of these elements, in the same method. Most of those were relaxed by a learned potential and then loosely by DFT, which in a few left the potential's cell as it was.", "The states at the Fermi level are averaged over about 0.1 eV.", "The formation energy is relative to double hcp Nd and α-Ga.", "Nd is calculated as trivalent, with its 4f electrons held in the core, so their moment and levels are left out. Its PAW file is pslibrary's, regenerated with an added f projector that was set by agreement with VASP.", "Holding 4f in the core leaves false steps in formation energy from one lanthanide to the next. The energy above the hull mostly cancels these steps. A frozen 4f shell overstates the lanthanides' contraction. In our r²SCAN tests against measured cells, insulators' volumes were typically 2% too large with Pr or Nd and 1 to 2% too small with Dy to Tm, against 0.5% too large with Y, La or Lu."], "values": {"formation_energy_eV_per_atom": -0.815, "energy_above_hull_meV_per_atom": 0, "band_gap_eV": 0.0, "states_at_fermi_level_per_eV_per_atom": 0.4, "unenhanced_sommerfeld_coefficient_mJ_per_K2_per_mol_of_atoms": 0.94, "density_g_per_cm3": 6.99, "volume_Å3_per_atom": 22.46, "magnetic_order_without_4f_moments": "none", "dimensions_of_bonding": 3, "is_polar": false, "nearest_neighbours_Å": {"Ga–Ga": 2.45, "Nd–Ga": 3.27}, "neighbours": {"Nd": "12 Ga at 3.27 Å", "Ga": "3 Ga at 2.45 Å and 6 Nd at 3.27 Å"}, "lowest_mixture_of_other_formulas": [{"formula": "Nd3Ga8", "space_group": "Immm", "share_of_atoms": 0.524, "formation_energy_eV_per_atom": -0.694, "structure_is_from": "Alexandria"}, {"formula": "Nd2Ga3", "space_group": "Cmcm", "share_of_atoms": 0.476, "formation_energy_eV_per_atom": -0.77, "structure_is_from": "Alexandria"}], "energy_above_that_mixture_meV_per_atom": -85}, "measured": ["Measured at an unlisted temperature: a = 4.275 Å and c = 4.275 Å (Martin and Girgis, Journal of Magnetism and Magnetic Materials 37, 228, 1983; COD 1522483). The relaxed volume is 0.4% smaller.", "The measured magnetic order is antiferromagnetic, at low temperature (quoted by Vonlanthen et al., The European Physical Journal B, 1999). The calculation holds the 4f electrons of Nd in the core, and so leaves out their moments.", "The measured Néel temperature is 9.5 K (quoted by Vonlanthen et al., The European Physical Journal B, 1999). The calculation holds the 4f electrons of Nd in the core, and so leaves out their moments.", "A real order can be non-collinear, or repeat over a longer distance than any of the few arrangements that are calculated.", "Measured: Sommerfeld coefficient 50 mJ/(K²·mol of atoms).", "Measured: band gap 0 eV (a metal, no gap).", "Measured: formation enthalpy -216.3 kJ/mol (high-temperature direct synthesis calorimetry).", "Measured: formation enthalpy -216.3 kJ/mol, or -0.7473 eV/atom (high-temperature direct synthesis calorimetry).", "Measured: volume 22.69 Å³/atom (diffraction).", "Measured: volume 22.55 Å³/atom (diffraction)."], "structure": {"cell": {"a": 4.242, "c": 4.323}, "sites": [["Nd", "1a", 0, 0, 0], ["Ga", "2d", "1/3", "2/3", 0.5]], "relaxed_in": "r²SCAN", "before_relaxation": {"source": "a measured one from the Crystallography Open Database", "space_group": "P6/mmm", "cell": {"a": 4.275, "c": 4.275}, "sites": [["Nd", "1a", 0, 0, 0], ["Ga", "2d", "1/3", "2/3", 0.5]]}}, "notes_on_the_results": {"notes": ["Learned potentials relaxed some other structures of this formula and put them higher, and DFT didn't calculate them. The nearest are in space groups Imma and Fd-3m, and are estimated to lie about 110 and 205 meV per atom higher.", "The relaxed crystal is itself among the listed phases, one from the Materials Project, and the Materials Project or the COD lists a sample in its space group.", "No lower state came from starting with parallel spins."]}, "run_times": {"relaxation_and_ground_state": ["Our DFT code, r²SCAN single point, 4 runs (3 atoms): from 4 s (648 k-points, light settings) to 6 s (648 k-points, spin-polarised, light settings) on 4 vCPUs (AMD EPYC), summing to 20 s.", "Our DFT code, r²SCAN relaxation (3 atoms, 9×9×9 k-mesh, 5 steps): 7 s on 4 vCPUs (AMD EPYC).", "Our DFT code, r²SCAN relaxation (3 atoms, 3,840 k-points, 6 steps): 5 s on 16 vCPUs (AMD EPYC).", "Our DFT code, r²SCAN single point with band energies (3 atoms, 9×9×9 k-mesh, bands at 258 k-points): 8 s on 4 vCPUs (AMD EPYC).", "Together these used 3.7 vCPU-minutes."]}}